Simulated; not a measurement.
{"material": "amorphous Ge₂₀Te₅₀Se₂₅S₅", "nominal_atomic_percent": {"Ge": 20.0, "S": 5.0, "Se": 25.0, "Te": 50.0}, "how_its_cells_were_made": "A learned potential (a NEP) cooled 6 melts of about 100 atoms (starting temperature 1200 K) at 0.7 K/ps, under 0.3 GPa, and another, PET-MAD, annealed them. VASP, in r²SCAN+rVV10 without spin, then relaxed each glass's atoms and volume at 0 K. The melts were cooled under a load, which was chosen to bring six trial glasses near their measured densities. So fast a quench leaves more disorder than a real glass has, and the composition may really crystallise or unmix.", "cell": "Number 6 of 6. One cell's values scatter about the glass's.", "atoms_in_the_cell": {"Ge": 20, "S": 5, "Se": 25, "Te": 50}, "structure": {"method": "A learned potential's quench, last relaxed in r²SCAN+rVV10 by our DFT code.", "cubic_cell_side_angstrom": 14.853, "positions_angstrom": {"Ge": [[5.97, 6.88, 11.3], [3.29, 9.58, 7.1], [4.32, 0.74, 5.15], [2.76, 12.53, 13.82], [13.36, 14.0, 12.14], [9.79, 13.4, 10.52], [5.33, 10.34, 0.37], [9.05, 6.84, 13.37], [7.51, 2.93, 5.2], [4.86, 3.63, 8.3], [2.8, 7.15, 9.54], [8.28, 4.21, 11.15], [12.72, 1.32, 14.19], [4.55, 12.29, 6.61], [8.0, 12.39, 0.66], [8.15, 11.59, 7.74], [4.05, 9.65, 11.96], [8.01, 5.06, 1.57], [7.09, 0.2, 2.73], [7.58, 1.2, 11.15]], "S": [[13.5, 14.06, 14.37], [7.1, 11.01, 13.99], [5.87, 9.03, 10.81], [4.18, 10.5, 5.27], [1.1, 9.22, 6.85]], "Se": [[3.01, 14.11, 6.45], [3.97, 12.22, 0.99], [10.1, 4.83, 12.52], [7.51, 5.98, 9.76], [7.96, 11.9, 10.11], [2.09, 9.12, 10.68], [3.93, 8.72, 14.13], [6.69, 6.51, 13.5], [3.92, 5.69, 11.06], [8.86, 2.52, 9.58], [6.8, 12.98, 6.37], [11.56, 8.32, 6.34], [6.71, 2.55, 2.97], [12.58, 1.37, 11.79], [9.32, 7.11, 0.83], [10.29, 12.67, 0.14], [6.76, 2.99, 12.51], [9.02, 14.65, 12.39], [4.19, 11.98, 11.99], [3.86, 11.3, 8.64], [4.24, 7.47, 7.67], [7.01, 14.57, 0.4], [5.06, 14.05, 3.55], [6.24, 9.31, 2.26], [8.94, 14.13, 3.76]], "Te": [[11.81, 12.01, 11.41], [13.01, 1.58, 3.2], [14.35, 2.44, 5.53], [14.19, 0.19, 7.14], [0.7, 13.06, 2.84], [0.56, 7.06, 0.82], [10.15, 8.97, 12.41], [12.62, 7.32, 0.68], [2.26, 0.12, 13.17], [0.81, 13.48, 10.92], [0.55, 11.09, 13.73], [5.04, 5.73, 2.06], [10.85, 4.99, 5.84], [10.29, 14.69, 8.34], [10.62, 1.29, 0.96], [0.7, 3.73, 12.74], [12.56, 4.07, 7.91], [10.51, 12.31, 6.87], [9.73, 7.88, 8.17], [6.72, 5.29, 5.77], [6.13, 1.51, 6.95], [14.4, 3.09, 0.29], [0.57, 10.61, 1.61], [0.65, 5.86, 8.82], [10.07, 2.38, 5.15], [2.3, 3.42, 7.4], [10.48, 4.02, 1.1], [14.26, 7.39, 4.15], [0.41, 11.5, 6.43], [3.32, 7.47, 3.4], [5.63, 14.66, 10.18], [4.03, 2.05, 10.4], [11.93, 5.86, 9.94], [12.34, 10.43, 3.28], [12.76, 7.75, 12.65], [2.79, 2.53, 3.99], [11.21, 10.35, 0.68], [10.02, 9.79, 4.76], [12.86, 13.63, 3.46], [7.57, 11.54, 3.11], [1.35, 1.24, 9.06], [7.56, 9.16, 7.06], [1.58, 5.8, 4.73], [13.92, 12.04, 8.79], [3.48, 1.79, 1.39], [3.45, 4.35, 0.29], [12.32, 5.5, 3.19], [8.48, 6.34, 3.94], [13.69, 7.96, 9.39], [0.82, 6.55, 12.97]]}}, "density": {"method": "The volume that VASP's r²SCAN+rVV10 gave after the learned potential's quench.", "known_error": "It was about 4% under the measured density in 32 chalcogenide glasses and films.", "g_per_cm3": 5.05}, "thermal_conductivity": {"method": "Calculated by the harmonic theory of Allen and Feldman, in r²SCAN+rVV10 without spin, by our plane-wave PAW DFT code. That relaxed the cell's atoms again at its volume, to 0.003 eV/Å, and found its force constants by perturbation theory, at 300 eV and Γ. They were interpolated to 4×4×4 wavevectors. The long-ranged forces of the Born charges are left out in this cell, where the filled and empty levels at that k-point, which may be a defect's, lie within 0.5 eV, and the levels there are smeared by 0.05 eV. A mode's diffusivity sums its couplings to the others by the heat flux, and we gave that sum's delta function a Gaussian's standard deviation of 0.32 meV, which is four spacings of the lower half of the modes. The modes have Bose–Einstein statistics, and the structure is frozen at every temperature. Anharmonicity, the long free paths of sound waves, any electrons' heat and a film's interfaces are left out.", "known_error": "It usually reads low, and it failed its check on changes. For about 35 chalcogenide glasses and films at room temperature, it gave a median of about 0.75 of the measured value, and 0.6 to 1.15 for eight in ten. Most bulk selenides read about 0.7, as did Ge₂Sb₂Te₅, the best-measured film, while one laboratory's films and two Te-rich glasses mostly read high. It followed the changes among bulk Ge–Ga–Se glasses, but among like tellurides it did worse than assuming none. Other temperatures are unchecked, and many such glasses soften or crystallise below 600 K.", "at_300_k_w_per_m_k": 0.131, "along_x_y_and_z_at_300_k_w_per_m_k": [0.138, 0.133, 0.122], "by_temperature_w_per_m_k": {"100 K": 0.123, "150 K": 0.127, "200 K": 0.129, "250 K": 0.13, "300 K": 0.131, "400 K": 0.131, "500 K": 0.132, "600 K": 0.132}}, "run_times": ["r²SCAN+rVV10 relaxation, perturbation theory and Allen–Feldman sums in our DFT code (100 atoms): 2,409 s on 16 vCPUs (AMD EPYC)."]}